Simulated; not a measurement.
{"formula": "LiSH", "space_group": "Ama2", "property": "effective masses", "method": {"name": "r²SCAN without spin–orbit coupling or phonons, as the bare bands' conductivity masses, averaged over each edge's carriers at 300 K", "program": "The DFT code and BoltzTraP2 26.3.1", "known_error": "In our tests against HSE06 with spin–orbit coupling, r²SCAN's mean masses were 8% off for the electrons of 12 semiconductors and 13% off for the holes of nine, which were mostly too light."}, "notes": ["A carrier's mass is the harmonic mean over directions.", "The distance to the next band is the least at one k-point, among the states within 0.1 eV of the edge.", "The remaining notes are on the crystal's structure and ground state.", "The gap in r²SCAN is typically 20 to 30% too narrow, by our tests."], "values": {"electron_mass_mₑ": 0.57, "electron_masses_by_direction_mₑ": {"along b": 0.46, "along c": 0.5, "along a": 0.88}, "electron_density_of_states_mass_mₑ": 0.56, "effective_density_of_conduction_states_at_300_K_per_cm3": 1e+19, "conduction_bottom_at": "Γ", "distance_to_the_next_conduction_band_eV": 0.21, "hole_mass_mₑ": 1.1, "hole_masses_by_direction_mₑ": {"along a": 0.57, "along c": 2.0, "along b": 2.2}, "hole_density_of_states_mass_mₑ": 1.3, "effective_density_of_valence_states_at_300_K_per_cm3": 3.7e+19, "valence_top_at": "Γ", "distance_to_the_next_valence_band_eV": 0.53}, "structure": {"cell": {"a": 6.114, "b": 5.604, "c": 5.508}, "sites": [["Li", "4a", 0, 0, 0], ["H", "4b", 0.25, 0.0712, 0.4415], ["S", "4b", 0.25, 0.2368, 0.265]], "relaxed_in": "r²SCAN", "starting_structure": "a calculated one from the Alexandria database"}, "ground_state": {"method": "r²SCAN", "program": "dft", "energy_above_hull_meV_per_atom": 0, "magnetic_order": "none"}, "run_times": {"this_property": ["r²SCAN single point with band energies, 6 runs (6 atoms, 96 k-points): from 4 s (bands at 29 k-points) to 11 s (bands at 222 k-points) on 4 vCPUs, summing to 44 s.", "BoltzTraP2, band interpolation and Boltzmann transport (6 atoms, 3 bands, 530 irreducible k-points): 31 s on 4 vCPUs (AMD EPYC).", "Together these used 5.0 vCPU-minutes."]}}